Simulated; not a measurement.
{"formula": "MgHf5N6", "space_group": "C2/m", "property": "electric field gradients and quadrupole couplings", "method": {"name": "r²SCAN", "program": "dft", "known_error": "In our tests on 74 crystals, 83 quadrupole couplings of various elements lay typically 10% from the measured ones, and within 25% four times in five, though small ones can be far off."}, "notes": ["The gradients are for atoms at rest. Vzz is the tensor's principal value of largest size. A coupling is the size of eQVzz/h, for the isotope's tabulated quadrupole moment Q (Stone, IAEA, INDC(NDS)-0833, 2021). A site's number counts its element's sites in the structure's order.", "Spin–orbit coupling is left out, which can move the gradients at and beside Hf. In our tests it moved some heavy elements' by next to nothing, and Bi's in Bi₂Se₃ by over half."], "caution": "Some of these results are doubtful; see the notes after them.", "values": {"sites": {"Mg": {"Vzz_1e21_V_per_m2": -0.15, "asymmetry": 0.21, "isotope": "25Mg", "quadrupole_coupling_size_MHz": 0.738, "highest_NQR_line_MHz": 0.22}, "Hf1": {"Vzz_1e21_V_per_m2": 4.18, "asymmetry": 0.74, "isotope": "177Hf", "quadrupole_coupling_size_MHz": 341, "highest_NQR_line_MHz": 68.7}, "Hf2": {"Vzz_1e21_V_per_m2": 2.25, "asymmetry": 0.6, "isotope": "177Hf", "quadrupole_coupling_size_MHz": 183, "highest_NQR_line_MHz": 37.8}, "Hf3": {"Vzz_1e21_V_per_m2": 1.28, "asymmetry": 0.9, "isotope": "177Hf", "quadrupole_coupling_size_MHz": 104, "highest_NQR_line_MHz": 20.4}, "N1": {"Vzz_1e21_V_per_m2": 0.52, "asymmetry": 0.63, "Vzz_axis": "along its bonds to Hf and Mg", "isotope": "14N", "quadrupole_coupling_size_MHz": 0.255, "highest_NQR_line_MHz": 0.232}, "N2": {"Vzz_1e21_V_per_m2": 0.21, "asymmetry": 0.73, "Vzz_axis": "at 20° to its shortest bond (to Mg)", "isotope": "14N", "quadrupole_coupling_size_MHz": 0.104, "highest_NQR_line_MHz": 0.097}}}, "structure": {"cell": {"a": 5.507, "b": 9.549, "c": 5.511, "beta": 109.57}, "sites": [["Mg", "2a", 0, 0, 0], ["Hf", "2d", 0, 0.5, 0.5], ["Hf", "4g", 0, 0.3342, 0], ["Hf", "4h", 0, 0.1628, 0.5], ["N", "4i", 0.2468, 0, 0.7559], ["N", "8j", 0.2481, 0.1651, 0.2501]], "relaxed_in": "r²SCAN", "starting_structure": "a calculated one from the Alexandria database"}, "ground_state": {"method": "r²SCAN", "program": "dft", "energy_above_hull_meV_per_atom": 22, "magnetic_order": "none"}, "notes_on_the_results": {"notes": ["At N2, a coarser mesh of k-points changes the gradient by 8%.", "By Löwdin's projections, N1's p orbital along the axis of Vzz holds 1.46 electrons, and the two across it 1.44 each on average; N2's p orbital along the axis of Vzz holds 1.47 electrons, and the two across it 1.45 each on average. These counts move charge from anions to cations, so they compare only between sites with like neighbours, and to about 0.03 electron. In our tests an imbalance of under 0.2 electron followed the gradient poorly.", "At Mg, Hf1, Hf2 and Hf3, a coarser mesh of k-points may change the gradient by up to a quarter, or by 0.04 × 10²¹ V/m² where it is small.", "Where the asymmetry is near 1, Vzz's sign and axis say little."]}, "run_times": {"this_property": ["r²SCAN single point with electric field gradients, 2 runs (12 atoms): 16 s (9×9×9 k-mesh) and 21 s (1,470 k-points) on 16 vCPUs (AMD EPYC).", "r²SCAN single point (12 atoms, 9×9×9 k-mesh): 17 s on 16 vCPUs (AMD EPYC).", "Together these used 14 vCPU-minutes."]}}